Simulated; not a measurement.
{"formula": "CuGa2AsSe2", "space_group": "I-4m2", "property": "Pockels effect", "method": {"name": "r²SCAN perturbation theory for χ⁽²⁾, the Raman tensors, the Born charges and the vibrations at Γ, in a clamped cell at 0 K and at low optical frequency", "program": "The DFT code, with our own scripts for combining those by Veithen, Gonze and Ghosez's formula", "known_error": "The error of these figures isn't known, since our tests against measurement counted no such run."}, "notes": ["Copper's filled 3d levels lie too high in r²SCAN, which often makes the gap far too narrow, so the electrons' response may be several times too large.", "The remaining notes are on the crystal's structure and ground state.", "r²SCAN puts Cu's and Ag's filled d levels too high, so such a compound's gap is typically 0.6 to 1.1 eV too narrow, and can close."], "structure": {"cell": {"a": 3.963, "c": 16.921}, "sites": [["Cu", "2a", 0, 0, 0], ["Ga", "4e", 0, 0, 0.3337], ["As", "2c", 0, 0.5, 0.25], ["Se", "4f", 0, 0.5, 0.5803]], "relaxed_in": "r²SCAN", "starting_structure": "a calculated one, made by putting other elements into a structure from the Materials Project or the Crystallography Open Database and relaxing it with the learned potential PET-OMat"}, "values": {"largest_r_pm_per_V": null, "largest_n3r_pm_per_V": null, "largest_n3r_over_the_permittivity_along_the_field_pm_per_V": null}, "ground_state": {"method": "r²SCAN", "program": "dft", "energy_above_hull_meV_per_atom": 12, "magnetic_order": "none"}, "notes_on_the_results": {"notes": ["This run failed a check, so its figures are only in these notes, as calculated, and aren't given as values. In r²SCAN the gap is only 0.19 eV, which is too small for us to rely on a response of third order. In r²SCAN the least direct gap is only 0.19 eV, which is too small for us to rely on a response of third order. In r²SCAN the least direct gap is only 0.19 eV, which is too small for us to rely on the response to a field.", "The electrons' response keeps r²SCAN's own gap, which is about 0.2 eV on its k-mesh, though a mesh can miss the band edges. The cell is clamped, as above its acoustic resonances, so the part that a piezoelectric strain adds is left out.", "r in pm/V, with its electrons' and its ions' parts in brackets, and x, y and z along a, b and c: r₁₃ = −6.91 (−7.04, +0.13), r₅₁ = −5.94 (−7.15, +1.21), and symmetry gives the rest.", "The largest coefficient for any polarisation of the light and direction of the field is 7.30 pm/V, for light polarised at θ = 60° from z and φ = 0° from x, and a field at θ = 44° from z and φ = 0° from x. The clamped permittivity along that field is 13.9.", "Of that coefficient, taken as positive, the electrons give +8.10 pm/V and the ions −0.80. The ions' largest parts come from the vibrations at 216 cm⁻¹ (−0.84 pm/V, with its kinetic energy 54% on Se and 46% on Ga), 187 cm⁻¹ (+0.43 pm/V, with 55% on Se and 43% on Cu) and 269 cm⁻¹ (−0.20 pm/V, with 54% on Ga and 41% on As).", "The electrons' refractive index n at low frequency is 3.426 for light polarised across c and 3.398 along it. A field E changes the refractive index n by −n³rE/2.", "The product n³r reaches 292 pm/V, for about the same light and field as r.", "The ratio of n³r to the clamped permittivity along the field reaches 21.4 pm/V, for light polarised at θ = 70° from z and φ = 0° from x, and a field at θ = 27° from z and φ = 0° from x. There n is 3.422, the clamped permittivity is 13.5, and r is 7.17 pm/V, of which the electrons give +7.64 pm/V and the ions −0.46. The ions' largest parts come from the vibrations at 216 cm⁻¹ (−0.42 pm/V, with its kinetic energy 54% on Se and 46% on Ga) and 269 cm⁻¹ (−0.29 pm/V, with 54% on Ga and 41% on As)."]}, "run_times": {"this_property": ["r²SCAN DFPT Raman tensors and χ⁽²⁾ with their ground state (6 atoms, 64 k-points, 512-point k-mesh for the density and further k-points of its own for the field's response): 5.3 min on 16 vCPUs (AMD EPYC).", "r²SCAN DFPT Γ-point phonons, permittivity and Born charges with their ground state (6 atoms, 400 k-points, 3,200-point k-mesh for the density and further k-points of its own for the field's response): 63 s on 16 vCPUs (AMD EPYC).", "Together these used 1.7 vCPU-hours."]}}